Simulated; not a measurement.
{"material": "amorphous Zr₀.₇B₀.₃O₁.₃₅N₀.₃₄ on 4H-SiC", "family": "amorphous insulators on GaN and silicon carbide", "design": {"channel": "4H-SiC", "host": "Zr", "guest": "B", "share": 0.3, "nitrogen": 0.2}, "what": "one periodic stack of amorphous Zr₀.₇B₀.₃O₁.₃₅N₀.₃₄ and 4H-SiC(0001), with two interfaces", "formula": "Zr28B12C120H24N16O62Si120", "method": "Quenched from the melt with the learned potential PET-MAD, and partly relaxed in r²SCAN with the channel's inner planes held. The barriers use this stack's line-up, HSE06 edges for the channel, and dielectric-dependent PBE0 edges for the vibrating glass. The channel is two mirrored halves, whose backs are capped with hydrogen and face each other across a gap.", "check_against_measurements": {"summary": "Barriers for holes were compared with 18 photoemission values from three groups, mostly of simple oxides on GaN. A change of insulator within one group's values was 0.63 eV off, against 1.03 eV for predicting no change, but among the metal oxides alone it was hardly better than predicting no change. Barriers for electrons failed the same check (1.6 eV off, no better than no change), and oxynitrides, the interface's own dipole and the other properties are unchecked.", "properties": {"barrier for holes": {"bar": "missed, with an error in a change of 0.63 eV, where 0.5 was allowed and predicting no change gives 1.03", "least_change_taken_as_resolved": "0.65 eV"}}, "failed": {"barrier for electrons": "an error in a change of 1.63 eV, against a bar of 0.50 and 1.60 for predicting no change"}}, "known_limit": "Against 12 measured cases on GaN and SiC, ten of this method's conduction edges were within about 0.8 eV, as often high as low. MgO's was about 3 eV too low, and that of an oxide of Al and Ti 1.5 eV too high. So a change in the barrier for electrons between insulators was no better than predicting none.", "caveats": ["By our own rule, a cell is partly crystallised if its cations' strongest Bragg peak is over half a perfect crystal's. Glassy ones have 0.15 to 0.4 of it, and some lie between.", "The hybrid's gaps of these glasses can miss those of real films by about 2 eV either way. Silica's is 9.9 eV against a measured 8.9 (Afanas'ev and Stesmans, 2000), and MgO's barriers on GaN are 2.3 eV for holes and 0.1 for electrons, against a measured 1.2 and 2.8 (Supardan and colleagues, 2019)."], "quench_ps": 13.8, "partly_crystallised": false, "strongest_bragg_peak_of_the_cations": 0.239, "barriers_ev": {"electrons": 0.282, "holes": 1.235}, "r2scan_gap_at_one_k_point_ev": 2.549, "largest_force_left_ev_angstrom": 0.077, "structure_from_learned_potential": {"lattice_angstrom": [[9.228, 5.328, 0.0], [-9.228, 5.328, 0.0], [0.0, 0.0, 45.43]], "sites_fractional": [["Si", 0.0025, 0.5093, 0.6005], ["Si", 0.1802, 0.8481, 0.6042], ["Si", 0.0038, 0.0151, 0.6065], ["Si", 0.1638, 0.3418, 0.6036], ["Si", 0.334, 0.6717, 0.6028], ["Si", 0.335, 0.175, 0.6035], ["Si", 0.4963, 0.5029, 0.6063], ["Si", 0.6666, 0.8391, 0.6025], ["Si", 0.5019, 0.0062, 0.6001], ["Si", 0.6596, 0.3394, 0.6002], ["Si", 0.8339, 0.6754, 0.604], ["Si", 0.8343, 0.1762, 0.6025], ["C", 0.1697, 0.6761, 0.5891], ["C", 0.3376, 0.0105, 0.5884], ["C", 0.1677, 0.1747, 0.5904], ["C", 0.3333, 0.505, 0.59], ["C", 0.5001, 0.8377, 0.5886], ["C", 0.496, 0.3404, 0.5885], ["C", 0.6654, 0.6702, 0.5906], ["C", 0.8354, 0.0075, 0.5903], ["C", 0.6678, 0.1736, 0.5886], ["C", 0.8325, 0.507, 0.5892], ["C", 0.0055, 0.8437, 0.5926], ["C", 0.9989, 0.34, 0.5883], ["Si", 0.1675, 0.6685, 0.5476], ["Si", 0.3335, 0.0017, 0.5473], ["Si", 0.1667, 0.1679, 0.5485], ["Si", 0.3336, 0.5004, 0.5483], ["Si", 0.4997, 0.8333, 0.5473], ["Si", 0.4985, 0.3347, 0.5475], ["Si", 0.6659, 0.6665, 0.5484], ["Si", 0.8343, 0.0014, 0.5482], ["Si", 0.667, 0.1676, 0.5471], ["Si", 0.8331, 0.5016, 0.5475], ["Si", 0.0012, 0.8358, 0.5491], ["Si", 1.0, 0.3341, 0.5473], ["C", 0.1667, 0.5, 0.5341], ["C", 0.3333, 0.8333, 0.5341], ["C", 0.1667, 1.0, 0.5341], ["C", 0.3333, 0.3333, 0.5341], ["C", 0.5, 0.6667, 0.5341], ["C", 0.5, 0.1667, 0.5341], ["C", 0.6667, 0.5, 0.5341], ["C", 0.8333, 0.8333, 0.5341], ["C", 0.6667, 1.0, 0.5341], ["C", 0.8333, 0.3333, 0.5341], ["C", 0.0, 0.6667, 0.5341], ["C", 0.0, 0.1667, 0.5341], ["Si", 0.1667, 0.5, 0.4924], ["Si", 0.3333, 0.8333, 0.4924], ["Si", 0.1667, 1.0, 0.4924], ["Si", 0.3333, 0.3333, 0.4924], ["Si", 0.5, 0.6667, 0.4924], ["Si", 0.5, 0.1667, 0.4924], ["Si", 0.6667, 0.5, 0.4924], ["Si", 0.8333, 0.8333, 0.4924], ["Si", 0.6667, 1.0, 0.4924], ["Si", 0.8333, 0.3333, 0.4924], ["Si", 0.0, 0.6667, 0.4924], ["Si", 0.0, 0.1667, 0.4924], ["C", 0.1667, 0.6667, 0.4785], ["C", 0.3333, 0.0, 0.4785], ["C", 0.1667, 0.1667, 0.4785], ["C", 0.3333, 0.5, 0.4785], ["C", 0.5, 0.8333, 0.4785], ["C", 0.5, 0.3333, 0.4785], ["C", 0.6667, 0.6667, 0.4785], ["C", 0.8333, 0.0, 0.4785], ["C", 0.6667, 0.1667, 0.4785], ["C", 0.8333, 0.5, 0.4785], ["C", 0.0, 0.8333, 0.4785], ["C", 0.0, 0.3333, 0.4785], ["Si", 0.1667, 0.6667, 0.4369], ["Si", 0.3333, 0.0, 0.4369], ["Si", 0.1667, 0.1667, 0.4369], ["Si", 0.3333, 0.5, 0.4369], ["Si", 0.5, 0.8333, 0.4369], ["Si", 0.5, 0.3333, 0.4369], ["Si", 0.6667, 0.6667, 0.4369], ["Si", 0.8333, 0.0, 0.4369], ["Si", 0.6667, 0.1667, 0.4369], ["Si", 0.8333, 0.5, 0.4369], ["Si", 0.0, 0.8333, 0.4369], ["Si", 0.0, 0.3333, 0.4369], ["C", 1.0, 0.5, 0.4232], ["C", 0.1667, 0.8333, 0.4232], ["C", 0.0, 0.0, 0.4232], ["C", 0.1667, 0.3333, 0.4232], ["C", 0.3333, 0.6667, 0.4232], ["C", 0.3333, 0.1667, 0.4232], ["C", 0.5, 0.5, 0.4232], ["C", 0.6667, 0.8333, 0.4232], ["C", 0.5, 1.0, 0.4232], ["C", 0.6667, 0.3333, 0.4232], ["C", 0.8333, 0.6667, 0.4232], ["C", 0.8333, 0.1667, 0.4232], ["Si", 1.0, 0.5, 0.3815], ["Si", 0.1667, 0.8333, 0.3815], ["Si", 0.0, 0.0, 0.3815], ["Si", 0.1667, 0.3333, 0.3815], ["Si", 0.3333, 0.6667, 0.3815], ["Si", 0.3333, 0.1667, 0.3815], ["Si", 0.5, 0.5, 0.3815], ["Si", 0.6667, 0.8333, 0.3815], ["Si", 0.5, 1.0, 0.3815], ["Si", 0.6667, 0.3333, 0.3815], ["Si", 0.8333, 0.6667, 0.3815], ["Si", 0.8333, 0.1667, 0.3815], ["C", 0.1667, 0.6667, 0.3676], ["C", 0.3333, 0.0, 0.3676], ["C", 0.1667, 0.1667, 0.3676], ["C", 0.3333, 0.5, 0.3676], ["C", 0.5, 0.8333, 0.3676], ["C", 0.5, 0.3333, 0.3676], ["C", 0.6667, 0.6667, 0.3676], ["C", 0.8333, 0.0, 0.3676], ["C", 0.6667, 0.1667, 0.3676], ["C", 0.8333, 0.5, 0.3676], ["C", 0.0, 0.8333, 0.3676], ["C", 0.0, 0.3333, 0.3676], ["H", 0.1667, 0.6667, 0.3441], ["H", 0.3333, 0.0, 0.3441], ["H", 0.1667, 0.1667, 0.3441], ["H", 0.3333, 0.5, 0.3441], ["H", 0.5, 0.8333, 0.3441], ["H", 0.5, 0.3333, 0.3441], ["H", 0.6667, 0.6667, 0.3441], ["H", 0.8333, 0.0, 0.3441], ["H", 0.6667, 0.1667, 0.3441], ["H", 0.8333, 0.5, 0.3441], ["H", 0.0, 0.8333, 0.3441], ["H", 0.0, 0.3333, 0.3441], ["Si", 0.9984, 0.5, 0.0026], ["Si", 0.1676, 0.8306, 0.999], ["Si", 0.0027, 0.0018, 0.0002], ["Si", 0.1649, 0.3353, 0.9974], ["Si", 0.3393, 0.6675, 0.0014], ["Si", 0.3396, 0.1682, 0.9999], ["Si", 0.5014, 0.5007, 0.9993], ["Si", 0.6721, 0.8384, 0.9984], ["Si", 0.4974, 0.9941, 0.9977], ["Si", 0.6649, 0.3332, 0.0026], ["Si", 0.832, 0.6645, 0.9986], ["Si", 0.8382, 0.1705, 0.0014], ["C", 0.1697, 0.6669, 0.014], ["C", 0.3338, 0.9987, 0.0129], ["C", 0.1714, 0.17, 0.0121], ["C", 0.3339, 0.4982, 0.0133], ["C", 0.5045, 0.8353, 0.0137], ["C", 0.5001, 0.3352, 0.0148], ["C", 0.6675, 0.6687, 0.0125], ["C", 0.836, 0.0017, 0.0144], ["C", 0.6645, 0.1639, 0.0128], ["C", 0.8311, 0.5001, 0.0148], ["C", 0.0006, 0.8316, 0.0124], ["C", 0.003, 0.3354, 0.0149], ["Si", 0.1676, 0.6671, 0.0556], ["Si", 0.3334, 0.9996, 0.0549], ["Si", 0.1677, 0.1678, 0.0547], ["Si", 0.3331, 0.4992, 0.0551], ["Si", 0.5013, 0.8342, 0.0552], ["Si", 0.4996, 0.3339, 0.0559], ["Si", 0.6668, 0.6673, 0.0547], ["Si", 0.8335, 0.9999, 0.0555], ["Si", 0.6657, 0.1653, 0.0551], ["Si", 0.8326, 0.5003, 0.056], ["Si", 1.0, 0.8328, 0.0548], ["Si", 0.0011, 0.3335, 0.0558], ["C", 0.1667, 0.5, 0.0692], ["C", 0.3333, 0.8333, 0.0692], ["C", 0.1667, 1.0, 0.0692], ["C", 0.3333, 0.3333, 0.0692], ["C", 0.5, 0.6667, 0.0692], ["C", 0.5, 0.1667, 0.0692], ["C", 0.6667, 0.5, 0.0692], ["C", 0.8333, 0.8333, 0.0692], ["C", 0.6667, 1.0, 0.0692], ["C", 0.8333, 0.3333, 0.0692], ["C", 0.0, 0.6667, 0.0692], ["C", 0.0, 0.1667, 0.0692], ["Si", 0.1667, 0.5, 0.1108], ["Si", 0.3333, 0.8333, 0.1108], ["Si", 0.1667, 1.0, 0.1108], ["Si", 0.3333, 0.3333, 0.1108], ["Si", 0.5, 0.6667, 0.1108], ["Si", 0.5, 0.1667, 0.1108], ["Si", 0.6667, 0.5, 0.1108], ["Si", 0.8333, 0.8333, 0.1108], ["Si", 0.6667, 1.0, 0.1108], ["Si", 0.8333, 0.3333, 0.1108], ["Si", 0.0, 0.6667, 0.1108], ["Si", 0.0, 0.1667, 0.1108], ["C", 0.1667, 0.6667, 0.1247], ["C", 0.3333, 0.0, 0.1247], ["C", 0.1667, 0.1667, 0.1247], ["C", 0.3333, 0.5, 0.1247], ["C", 0.5, 0.8333, 0.1247], ["C", 0.5, 0.3333, 0.1247], ["C", 0.6667, 0.6667, 0.1247], ["C", 0.8333, 0.0, 0.1247], ["C", 0.6667, 0.1667, 0.1247], ["C", 0.8333, 0.5, 0.1247], ["C", 0.0, 0.8333, 0.1247], ["C", 0.0, 0.3333, 0.1247], ["Si", 0.1667, 0.6667, 0.1663], ["Si", 0.3333, 0.0, 0.1663], ["Si", 0.1667, 0.1667, 0.1663], ["Si", 0.3333, 0.5, 0.1663], ["Si", 0.5, 0.8333, 0.1663], ["Si", 0.5, 0.3333, 0.1663], ["Si", 0.6667, 0.6667, 0.1663], ["Si", 0.8333, 0.0, 0.1663], ["Si", 0.6667, 0.1667, 0.1663], ["Si", 0.8333, 0.5, 0.1663], ["Si", 0.0, 0.8333, 0.1663], ["Si", 0.0, 0.3333, 0.1663], ["C", 1.0, 0.5, 0.18], ["C", 0.1667, 0.8333, 0.18], ["C", 0.0, 0.0, 0.18], ["C", 0.1667, 0.3333, 0.18], ["C", 0.3333, 0.6667, 0.18], ["C", 0.3333, 0.1667, 0.18], ["C", 0.5, 0.5, 0.18], ["C", 0.6667, 0.8333, 0.18], ["C", 0.5, 1.0, 0.18], ["C", 0.6667, 0.3333, 0.18], ["C", 0.8333, 0.6667, 0.18], ["C", 0.8333, 0.1667, 0.18], ["Si", 1.0, 0.5, 0.2217], ["Si", 0.1667, 0.8333, 0.2217], ["Si", 0.0, 0.0, 0.2217], ["Si", 0.1667, 0.3333, 0.2217], ["Si", 0.3333, 0.6667, 0.2217], ["Si", 0.3333, 0.1667, 0.2217], ["Si", 0.5, 0.5, 0.2217], ["Si", 0.6667, 0.8333, 0.2217], ["Si", 0.5, 1.0, 0.2217], ["Si", 0.6667, 0.3333, 0.2217], ["Si", 0.8333, 0.6667, 0.2217], ["Si", 0.8333, 0.1667, 0.2217], ["C", 0.1667, 0.6667, 0.2356], ["C", 0.3333, 0.0, 0.2356], ["C", 0.1667, 0.1667, 0.2356], ["C", 0.3333, 0.5, 0.2356], ["C", 0.5, 0.8333, 0.2356], ["C", 0.5, 0.3333, 0.2356], ["C", 0.6667, 0.6667, 0.2356], ["C", 0.8333, 0.0, 0.2356], ["C", 0.6667, 0.1667, 0.2356], ["C", 0.8333, 0.5, 0.2356], ["C", 0.0, 0.8333, 0.2356], ["C", 0.0, 0.3333, 0.2356], ["H", 0.1667, 0.6667, 0.2591], ["H", 0.3333, 0.0, 0.2591], ["H", 0.1667, 0.1667, 0.2591], ["H", 0.3333, 0.5, 0.2591], ["H", 0.5, 0.8333, 0.2591], ["H", 0.5, 0.3333, 0.2591], ["H", 0.6667, 0.6667, 0.2591], ["H", 0.8333, 0.0, 0.2591], ["H", 0.6667, 0.1667, 0.2591], ["H", 0.8333, 0.5, 0.2591], ["H", 0.0, 0.8333, 0.2591], ["H", 0.0, 0.3333, 0.2591], ["N", 0.2286, 0.8699, 0.6415], ["Zr", 0.6279, 0.9396, 0.6714], ["O", 0.7281, 0.8204, 0.8612], ["O", 0.6438, 0.6681, 0.7411], ["O", 0.8984, 0.3191, 0.6955], ["O", 0.5065, 0.0948, 0.7907], ["O", 0.8041, 0.1003, 0.8031], ["O", 0.6432, 0.3381, 0.6361], ["N", 0.9437, 0.8995, 0.7564], ["N", 0.8419, 0.443, 0.9089], ["O", 0.8897, 0.5792, 0.6796], ["N", 0.987, 0.0156, 0.8522], ["O", 0.3094, 0.5477, 0.7425], ["Zr", 0.3306, 0.4991, 0.9382], ["O", 0.69, 0.5539, 0.8113], ["Zr", 0.9915, 0.3973, 0.9336], ["O", 0.556, 0.3382, 0.783], ["O", 0.6596, 0.847, 0.6382], ["Zr", 0.0634, 0.9369, 0.7924], ["O", 0.14, 0.3478, 0.6389], ["O", 0.2862, 0.9153, 0.9001], ["Zr", 0.3159, 0.8043, 0.9363], ["O", 0.8636, 0.8082, 0.8208], ["O", 0.5017, 0.0035, 0.6372], ["Zr", 0.1177, 0.6869, 0.6686], ["Zr", 0.302, 0.5229, 0.7898], ["Zr", 0.8148, 0.3639, 0.6607], ["O", 0.2399, 0.9665, 0.7672], ["O", 0.3298, 0.1764, 0.7107], ["N", 0.204, 0.1838, 0.885], ["O", 0.3753, 0.8453, 0.7412], ["B", 0.6675, 0.4169, 0.8028], ["B", 0.491, 0.7589, 0.8175], ["O", 0.6379, 0.6061, 0.9044], ["B", 0.5445, 0.2109, 0.7723], ["O", 0.6442, 0.3056, 0.6892], ["O", 0.2455, 0.3419, 0.686], ["Zr", 0.5419, 0.7844, 0.7421], ["O", 0.4934, 0.4681, 0.7093], ["B", 0.3711, 0.9489, 0.6537], ["N", 0.1601, 0.3514, 0.959], ["Zr", 0.3701, 0.1326, 0.8916], ["O", 0.8189, 0.6451, 0.9628], ["B", 0.1469, 0.4751, 0.846], ["O", 0.4482, 0.776, 0.8956], ["O", 0.8187, 0.0402, 0.6865], ["Zr", 0.7776, 0.3469, 0.7279], ["Zr", 0.8565, 0.0211, 0.9396], ["N", 0.5183, 0.1329, 0.8633], ["Zr", 0.9021, 0.0951, 0.7606], ["O", 0.0593, 0.1972, 0.7278], ["Zr", 0.7113, 0.5062, 0.9303], ["O", 0.362, 0.6756, 0.9651], ["O", 0.9788, 0.497, 0.9673], ["Zr", 0.362, 0.5579, 0.6721], ["O", 0.001, 0.0102, 0.9646], ["O", 0.641, 0.3279, 0.9658], ["N", 0.0963, 0.4218, 0.8148], ["O", 0.9395, 0.6722, 0.7954], ["B", 0.8435, 0.6764, 0.6697], ["O", 0.3104, 0.3562, 0.775], ["O", 0.8146, 0.2059, 0.8558], ["O", 0.01, 0.0508, 0.6422], ["Zr", 0.274, 0.3197, 0.7314], ["Zr", 0.6494, 0.1329, 0.8266], ["O", 0.2311, 0.8792, 0.8255], ["B", 0.8547, 0.8801, 0.847], ["O", 0.7037, 0.9797, 0.7435], ["O", 0.8315, 0.7587, 0.6905], ["O", 0.8917, 0.3002, 0.7596], ["O", 1.0, 0.5174, 0.6369], ["Zr", 0.3262, 0.8307, 0.8607], ["N", 0.4827, 0.4901, 0.6444], ["O", 0.8562, 0.1836, 0.9658], ["Zr", 0.9096, 0.7316, 0.7298], ["O", 0.0533, 0.121, 0.7944], ["Zr", 0.0174, 0.197, 0.6719], ["O", 0.3534, 0.4511, 0.8932], ["O", 0.4097, 0.9626, 0.6831], ["N", 0.5358, 0.2646, 0.9191], ["O", 0.9626, 0.001, 0.9053], ["Zr", 0.4672, 0.3193, 0.6704], ["B", 0.0492, 0.0643, 0.8817], ["Zr", 0.3091, 0.9857, 0.7227], ["O", 0.4963, 0.4948, 0.9627], ["O", 0.8419, 0.1827, 0.9138], ["B", 0.5087, 0.2457, 0.95], ["O", 0.8318, 0.1948, 0.6394], ["B", 0.2282, 0.3299, 0.8806], ["O", 0.4776, 0.97, 0.9614], ["Zr", 0.9581, 0.4737, 0.79], ["O", 0.3758, 0.1775, 0.9635], ["N", 0.4939, 0.884, 0.8307], ["Zr", 0.7166, 0.2417, 0.8929], ["Zr", 0.1788, 0.6441, 0.733], ["O", 0.3459, 0.1763, 0.6396], ["O", 0.5724, 0.1969, 0.7437], ["N", 0.7609, 0.3639, 0.8113], ["Zr", 0.3477, 0.87, 0.791], ["O", 0.6898, 0.8595, 0.9623], ["N", 0.1235, 0.8009, 0.7109], ["Zr", 0.9799, 0.192, 0.8319], ["O", 0.8313, 0.6845, 0.6401], ["O", 0.3315, 0.6708, 0.639], ["B", 0.8257, 0.6698, 0.81], ["O", 0.1866, 0.6494, 0.7811], ["O", 0.9599, 0.5541, 0.7439], ["B", 0.613, 0.5439, 0.727], ["O", 0.1782, 0.817, 0.963], ["N", 0.1929, 0.584, 0.6917], ["O", 0.1893, 0.5762, 0.9222], ["N", 0.476, 0.7488, 0.7862], ["O", 0.4553, 0.6281, 0.8318], ["N", 0.1322, 0.3563, 0.8634], ["Zr", 0.5356, 0.6686, 0.8769], ["O", 0.2007, 0.618, 0.8535], ["O", 0.7203, 0.51, 0.7308], ["O", 0.5137, 0.7548, 0.6947]]}, "structure_after_r2scan": {"lattice_angstrom": [[9.228, 5.328, 0.0], [-9.228, 5.328, 0.0], [0.0, 0.0, 45.43]], "sites_fractional": [["Si", 0.0015, 0.505, 0.6013], ["Si", 0.1747, 0.84, 0.6038], ["Si", 0.0006, 0.009, 0.6065], ["Si", 0.1646, 0.3394, 0.6039], ["Si", 0.3353, 0.6681, 0.6028], ["Si", 0.3336, 0.1679, 0.6035], ["Si", 0.4957, 0.4962, 0.6066], ["Si", 0.6658, 0.8346, 0.6024], ["Si", 0.4992, 0.0005, 0.601], ["Si", 0.6615, 0.3362, 0.6007], ["Si", 0.833, 0.6713, 0.6049], ["Si", 0.8353, 0.1717, 0.6024], ["C", 0.1689, 0.6706, 0.5892], ["C", 0.3353, 0.0042, 0.5884], ["C", 0.1669, 0.1707, 0.591], ["C", 0.3341, 0.5015, 0.5899], ["C", 0.5001, 0.835, 0.5885], ["C", 0.4964, 0.3347, 0.5888], ["C", 0.6649, 0.6657, 0.5909], ["C", 0.8341, 0.0032, 0.59], ["C", 0.6666, 0.169, 0.5894], ["C", 0.8324, 0.5043, 0.5894], ["C", 0.0025, 0.839, 0.5925], ["C", 0.9993, 0.3368, 0.5885], ["Si", 0.1673, 0.6673, 0.5477], ["Si", 0.3333, 0.0006, 0.5474], ["Si", 0.1666, 0.1673, 0.5487], ["Si", 0.3338, 0.4999, 0.5483], ["Si", 0.4996, 0.8331, 0.5474], ["Si", 0.4986, 0.3338, 0.5477], ["Si", 0.6657, 0.6654, 0.5486], ["Si", 0.8341, 0.0007, 0.5482], ["Si", 0.6666, 0.1667, 0.5475], ["Si", 0.833, 0.5012, 0.5477], ["Si", 0.0004, 0.8347, 0.5491], ["Si", 0.0002, 0.3338, 0.5474], ["C", 0.1667, 0.5, 0.5341], ["C", 0.3333, 0.8333, 0.5341], ["C", 0.1667, 1.0, 0.5341], ["C", 0.3333, 0.3333, 0.5341], ["C", 0.5, 0.6667, 0.5341], ["C", 0.5, 0.1667, 0.5341], ["C", 0.6667, 0.5, 0.5341], ["C", 0.8333, 0.8333, 0.5341], ["C", 0.6667, 1.0, 0.5341], ["C", 0.8333, 0.3333, 0.5341], ["C", 0.0, 0.6667, 0.5341], ["C", 0.0, 0.1667, 0.5341], ["Si", 0.1667, 0.5, 0.4924], ["Si", 0.3333, 0.8333, 0.4924], ["Si", 0.1667, 1.0, 0.4924], ["Si", 0.3333, 0.3333, 0.4924], ["Si", 0.5, 0.6667, 0.4924], ["Si", 0.5, 0.1667, 0.4924], ["Si", 0.6667, 0.5, 0.4924], ["Si", 0.8333, 0.8333, 0.4924], ["Si", 0.6667, 1.0, 0.4924], ["Si", 0.8333, 0.3333, 0.4924], ["Si", 0.0, 0.6667, 0.4924], ["Si", 0.0, 0.1667, 0.4924], ["C", 0.1667, 0.6667, 0.4785], ["C", 0.3333, 0.0, 0.4785], ["C", 0.1667, 0.1667, 0.4785], ["C", 0.3333, 0.5, 0.4785], ["C", 0.5, 0.8333, 0.4785], ["C", 0.5, 0.3333, 0.4785], ["C", 0.6667, 0.6667, 0.4785], ["C", 0.8333, 0.0, 0.4785], ["C", 0.6667, 0.1667, 0.4785], ["C", 0.8333, 0.5, 0.4785], ["C", 0.0, 0.8333, 0.4785], ["C", 0.0, 0.3333, 0.4785], ["Si", 0.1667, 0.6667, 0.4369], ["Si", 0.3333, 0.0, 0.4369], ["Si", 0.1667, 0.1667, 0.4369], ["Si", 0.3333, 0.5, 0.4369], ["Si", 0.5, 0.8333, 0.4369], ["Si", 0.5, 0.3333, 0.4369], ["Si", 0.6667, 0.6667, 0.4369], ["Si", 0.8333, 0.0, 0.4369], ["Si", 0.6667, 0.1667, 0.4369], ["Si", 0.8333, 0.5, 0.4369], ["Si", 0.0, 0.8333, 0.4369], ["Si", 0.0, 0.3333, 0.4369], ["C", 1.0, 0.5, 0.4232], ["C", 0.1667, 0.8333, 0.4232], ["C", 0.0, 0.0, 0.4232], ["C", 0.1667, 0.3333, 0.4232], ["C", 0.3333, 0.6667, 0.4232], ["C", 0.3333, 0.1667, 0.4232], ["C", 0.5, 0.5, 0.4232], ["C", 0.6667, 0.8333, 0.4232], ["C", 0.5, 1.0, 0.4232], ["C", 0.6667, 0.3333, 0.4232], ["C", 0.8333, 0.6667, 0.4232], ["C", 0.8333, 0.1667, 0.4232], ["Si", 1.0, 0.5, 0.3815], ["Si", 0.1667, 0.8333, 0.3815], ["Si", 0.0, 0.0, 0.3815], ["Si", 0.1667, 0.3333, 0.3815], ["Si", 0.3333, 0.6667, 0.3815], ["Si", 0.3333, 0.1667, 0.3815], ["Si", 0.5, 0.5, 0.3815], ["Si", 0.6667, 0.8333, 0.3815], ["Si", 0.5, 1.0, 0.3815], ["Si", 0.6667, 0.3333, 0.3815], ["Si", 0.8333, 0.6667, 0.3815], ["Si", 0.8333, 0.1667, 0.3815], ["C", 0.1667, 0.6667, 0.3676], ["C", 0.3333, 0.0, 0.3676], ["C", 0.1667, 0.1667, 0.3676], ["C", 0.3333, 0.5, 0.3676], ["C", 0.5, 0.8333, 0.3676], ["C", 0.5, 0.3333, 0.3676], ["C", 0.6667, 0.6667, 0.3676], ["C", 0.8333, 0.0, 0.3676], ["C", 0.6667, 0.1667, 0.3676], ["C", 0.8333, 0.5, 0.3676], ["C", 0.0, 0.8333, 0.3676], ["C", 0.0, 0.3333, 0.3676], ["H", 0.1667, 0.6667, 0.3441], ["H", 0.3333, 0.0, 0.3441], ["H", 0.1667, 0.1667, 0.3441], ["H", 0.3333, 0.5, 0.3441], ["H", 0.5, 0.8333, 0.3441], ["H", 0.5, 0.3333, 0.3441], ["H", 0.6667, 0.6667, 0.3441], ["H", 0.8333, 0.0, 0.3441], ["H", 0.6667, 0.1667, 0.3441], ["H", 0.8333, 0.5, 0.3441], ["H", 0.0, 0.8333, 0.3441], ["H", 0.0, 0.3333, 0.3441], ["Si", 0.9958, 0.4959, 0.0021], ["Si", 0.1648, 0.8274, 0.9997], ["Si", 0.0018, 0.9987, 0.0002], ["Si", 0.1643, 0.3318, 0.9977], ["Si", 0.3379, 0.663, 0.0017], ["Si", 0.339, 0.1651, 0.9997], ["Si", 0.4992, 0.4975, 0.9994], ["Si", 0.6705, 0.8347, 0.9988], ["Si", 0.4944, 0.9892, 0.9981], ["Si", 0.6636, 0.3297, 0.0024], ["Si", 0.8296, 0.6605, 0.9984], ["Si", 0.8372, 0.1668, 0.0011], ["C", 0.1678, 0.6632, 0.0138], ["C", 0.3319, 0.9957, 0.0131], ["C", 0.1706, 0.1667, 0.0121], ["C", 0.3324, 0.4949, 0.0138], ["C", 0.5028, 0.8315, 0.0138], ["C", 0.4993, 0.3324, 0.0146], ["C", 0.6662, 0.6655, 0.0126], ["C", 0.8352, 0.999, 0.0144], ["C", 0.6636, 0.1606, 0.0125], ["C", 0.8298, 0.497, 0.0147], ["C", 0.9983, 0.8285, 0.0125], ["C", 0.0015, 0.3324, 0.0147], ["Si", 0.167, 0.6661, 0.0555], ["Si", 0.333, 0.9991, 0.055], ["Si", 0.1678, 0.1673, 0.0546], ["Si", 0.3328, 0.4986, 0.0553], ["Si", 0.5011, 0.8335, 0.0553], ["Si", 0.4994, 0.3335, 0.0557], ["Si", 0.6665, 0.6667, 0.0547], ["Si", 0.8334, 0.9995, 0.0554], ["Si", 0.6655, 0.1647, 0.055], ["Si", 0.8322, 0.4997, 0.0558], ["Si", 0.9993, 0.8321, 0.0548], ["Si", 0.0009, 0.3331, 0.0557], ["C", 0.1667, 0.5, 0.0692], ["C", 0.3333, 0.8333, 0.0692], ["C", 0.1667, 1.0, 0.0692], ["C", 0.3333, 0.3333, 0.0692], ["C", 0.5, 0.6667, 0.0692], ["C", 0.5, 0.1667, 0.0692], ["C", 0.6667, 0.5, 0.0692], ["C", 0.8333, 0.8333, 0.0692], ["C", 0.6667, 1.0, 0.0692], ["C", 0.8333, 0.3333, 0.0692], ["C", 0.0, 0.6667, 0.0692], ["C", 0.0, 0.1667, 0.0692], ["Si", 0.1667, 0.5, 0.1108], ["Si", 0.3333, 0.8333, 0.1108], ["Si", 0.1667, 1.0, 0.1108], ["Si", 0.3333, 0.3333, 0.1108], ["Si", 0.5, 0.6667, 0.1108], ["Si", 0.5, 0.1667, 0.1108], ["Si", 0.6667, 0.5, 0.1108], ["Si", 0.8333, 0.8333, 0.1108], ["Si", 0.6667, 1.0, 0.1108], ["Si", 0.8333, 0.3333, 0.1108], ["Si", 0.0, 0.6667, 0.1108], ["Si", 0.0, 0.1667, 0.1108], ["C", 0.1667, 0.6667, 0.1247], ["C", 0.3333, 0.0, 0.1247], ["C", 0.1667, 0.1667, 0.1247], ["C", 0.3333, 0.5, 0.1247], ["C", 0.5, 0.8333, 0.1247], ["C", 0.5, 0.3333, 0.1247], ["C", 0.6667, 0.6667, 0.1247], ["C", 0.8333, 0.0, 0.1247], ["C", 0.6667, 0.1667, 0.1247], ["C", 0.8333, 0.5, 0.1247], ["C", 0.0, 0.8333, 0.1247], ["C", 0.0, 0.3333, 0.1247], ["Si", 0.1667, 0.6667, 0.1663], ["Si", 0.3333, 0.0, 0.1663], ["Si", 0.1667, 0.1667, 0.1663], ["Si", 0.3333, 0.5, 0.1663], ["Si", 0.5, 0.8333, 0.1663], ["Si", 0.5, 0.3333, 0.1663], ["Si", 0.6667, 0.6667, 0.1663], ["Si", 0.8333, 0.0, 0.1663], ["Si", 0.6667, 0.1667, 0.1663], ["Si", 0.8333, 0.5, 0.1663], ["Si", 0.0, 0.8333, 0.1663], ["Si", 0.0, 0.3333, 0.1663], ["C", 1.0, 0.5, 0.18], ["C", 0.1667, 0.8333, 0.18], ["C", 0.0, 0.0, 0.18], ["C", 0.1667, 0.3333, 0.18], ["C", 0.3333, 0.6667, 0.18], ["C", 0.3333, 0.1667, 0.18], ["C", 0.5, 0.5, 0.18], ["C", 0.6667, 0.8333, 0.18], ["C", 0.5, 1.0, 0.18], ["C", 0.6667, 0.3333, 0.18], ["C", 0.8333, 0.6667, 0.18], ["C", 0.8333, 0.1667, 0.18], ["Si", 1.0, 0.5, 0.2217], ["Si", 0.1667, 0.8333, 0.2217], ["Si", 0.0, 0.0, 0.2217], ["Si", 0.1667, 0.3333, 0.2217], ["Si", 0.3333, 0.6667, 0.2217], ["Si", 0.3333, 0.1667, 0.2217], ["Si", 0.5, 0.5, 0.2217], ["Si", 0.6667, 0.8333, 0.2217], ["Si", 0.5, 1.0, 0.2217], ["Si", 0.6667, 0.3333, 0.2217], ["Si", 0.8333, 0.6667, 0.2217], ["Si", 0.8333, 0.1667, 0.2217], ["C", 0.1667, 0.6667, 0.2356], ["C", 0.3333, 0.0, 0.2356], ["C", 0.1667, 0.1667, 0.2356], ["C", 0.3333, 0.5, 0.2356], ["C", 0.5, 0.8333, 0.2356], ["C", 0.5, 0.3333, 0.2356], ["C", 0.6667, 0.6667, 0.2356], ["C", 0.8333, 0.0, 0.2356], ["C", 0.6667, 0.1667, 0.2356], ["C", 0.8333, 0.5, 0.2356], ["C", 0.0, 0.8333, 0.2356], ["C", 0.0, 0.3333, 0.2356], ["H", 0.1667, 0.6667, 0.2591], ["H", 0.3333, 0.0, 0.2591], ["H", 0.1667, 0.1667, 0.2591], ["H", 0.3333, 0.5, 0.2591], ["H", 0.5, 0.8333, 0.2591], ["H", 0.5, 0.3333, 0.2591], ["H", 0.6667, 0.6667, 0.2591], ["H", 0.8333, 0.0, 0.2591], ["H", 0.6667, 0.1667, 0.2591], ["H", 0.8333, 0.5, 0.2591], ["H", 0.0, 0.8333, 0.2591], ["H", 0.0, 0.3333, 0.2591], ["N", 0.2137, 0.8534, 0.641], ["Zr", 0.5848, 0.8877, 0.6714], ["O", 0.7155, 0.7783, 0.8597], ["O", 0.617, 0.6062, 0.7422], ["O", 0.9026, 0.2975, 0.6958], ["O", 0.4944, 0.0352, 0.7916], ["O", 0.7909, 0.035, 0.8039], ["O", 0.6505, 0.336, 0.637], ["N", 0.9181, 0.8372, 0.762], ["N", 0.8447, 0.4281, 0.9078], ["O", 0.8718, 0.555, 0.6803], ["N", 0.9832, 0.9573, 0.8524], ["O", 0.2819, 0.4948, 0.7419], ["Zr", 0.3298, 0.4885, 0.937], ["O", 0.6745, 0.4877, 0.8165], ["Zr", 0.9894, 0.3803, 0.9345], ["O", 0.5363, 0.2766, 0.7866], ["O", 0.659, 0.8362, 0.6379], ["Zr", 0.0542, 0.8882, 0.7974], ["O", 0.1515, 0.354, 0.6394], ["O", 0.2848, 0.8799, 0.899], ["Zr", 0.3038, 0.7892, 0.9387], ["O", 0.8616, 0.739, 0.8255], ["O", 0.4895, 0.9886, 0.6384], ["Zr", 0.1051, 0.6809, 0.6711], ["Zr", 0.2835, 0.4672, 0.7888], ["Zr", 0.8195, 0.3477, 0.6616], ["O", 0.225, 0.9202, 0.7698], ["O", 0.3006, 0.123, 0.7112], ["N", 0.1971, 0.1375, 0.885], ["O", 0.3558, 0.7958, 0.742], ["B", 0.6504, 0.3525, 0.8059], ["B", 0.4698, 0.7016, 0.817], ["O", 0.6279, 0.5668, 0.9038], ["B", 0.5254, 0.1526, 0.7741], ["O", 0.64, 0.2616, 0.6889], ["O", 0.2071, 0.3082, 0.6879], ["Zr", 0.5176, 0.7263, 0.7413], ["O", 0.4733, 0.4068, 0.7097], ["B", 0.3537, 0.9249, 0.6535], ["N", 0.1617, 0.3466, 0.9593], ["Zr", 0.3727, 0.0986, 0.8909], ["O", 0.8161, 0.6381, 0.9627], ["B", 0.1293, 0.4161, 0.8457], ["O", 0.436, 0.7216, 0.8938], ["O", 0.7745, 0.0166, 0.6866], ["Zr", 0.7586, 0.2906, 0.7285], ["Zr", 0.8546, 0.0076, 0.9392], ["N", 0.5237, 0.1059, 0.8629], ["Zr", 0.8831, 0.0262, 0.7616], ["O", 0.0267, 0.1288, 0.7262], ["Zr", 0.7192, 0.4903, 0.9306], ["O", 0.357, 0.6645, 0.9653], ["O", 0.9721, 0.4874, 0.9668], ["Zr", 0.3211, 0.512, 0.6688], ["O", 0.0009, 0.0047, 0.9645], ["O", 0.6399, 0.321, 0.9655], ["N", 0.0805, 0.3621, 0.8148], ["O", 0.9146, 0.5991, 0.796], ["B", 0.8302, 0.6569, 0.671], ["O", 0.2921, 0.3029, 0.7727], ["O", 0.8045, 0.1493, 0.8558], ["O", 0.9987, 0.0368, 0.6424], ["Zr", 0.2457, 0.2637, 0.7296], ["Zr", 0.6353, 0.0685, 0.8277], ["O", 0.2089, 0.8236, 0.8265], ["B", 0.8463, 0.8238, 0.8483], ["O", 0.686, 0.9156, 0.7442], ["O", 0.8133, 0.7288, 0.6934], ["O", 0.8697, 0.2394, 0.7593], ["O", 0.9959, 0.5123, 0.6374], ["Zr", 0.3008, 0.7653, 0.8619], ["N", 0.4779, 0.4688, 0.6447], ["O", 0.8576, 0.1765, 0.9654], ["Zr", 0.8815, 0.6781, 0.7326], ["O", 0.0475, 0.0718, 0.7952], ["Zr", 0.9838, 0.1592, 0.6747], ["O", 0.3398, 0.4066, 0.894], ["O", 0.3789, 0.9128, 0.6832], ["N", 0.5374, 0.2348, 0.9188], ["O", 0.9499, 0.9717, 0.9048], ["Zr", 0.4785, 0.3028, 0.6682], ["B", 0.0427, 0.0195, 0.8816], ["Zr", 0.293, 0.9445, 0.7255], ["O", 0.4892, 0.4891, 0.9631], ["O", 0.8447, 0.1707, 0.9133], ["B", 0.5079, 0.2306, 0.9495], ["O", 0.8411, 0.1908, 0.6389], ["B", 0.2179, 0.2825, 0.8812], ["O", 0.4683, 0.9591, 0.9621], ["Zr", 0.9394, 0.4113, 0.7901], ["O", 0.3759, 0.1716, 0.9634], ["N", 0.4673, 0.8227, 0.8313], ["Zr", 0.7226, 0.227, 0.8904], ["Zr", 0.1567, 0.5962, 0.733], ["O", 0.3443, 0.1597, 0.6396], ["O", 0.5468, 0.1429, 0.7448], ["N", 0.7462, 0.3002, 0.8122], ["Zr", 0.3276, 0.8135, 0.7918], ["O", 0.6875, 0.8543, 0.9627], ["N", 0.1003, 0.7601, 0.7149], ["Zr", 0.9685, 0.1355, 0.8323], ["O", 0.8337, 0.6806, 0.6413], ["O", 0.3447, 0.6693, 0.6389], ["B", 0.811, 0.6016, 0.813], ["O", 0.167, 0.5933, 0.7815], ["O", 0.938, 0.4966, 0.7439], ["B", 0.5886, 0.4823, 0.7282], ["O", 0.1688, 0.8106, 0.9635], ["N", 0.1757, 0.5639, 0.6901], ["O", 0.1828, 0.5622, 0.9221], ["N", 0.4562, 0.6944, 0.7859], ["O", 0.4337, 0.5691, 0.8309], ["N", 0.1183, 0.302, 0.8637], ["Zr", 0.5235, 0.6185, 0.8748], ["O", 0.1762, 0.5584, 0.8531], ["O", 0.6984, 0.4521, 0.7325], ["O", 0.4889, 0.7032, 0.6946]]}, "definitions": "The barrier for holes is the channel's valence edge less the insulator's, and that for electrons is the insulator's conduction edge less the channel's. By our own rule, the glass's valence edge passes over one filled level for every 20 anions, which in oxides usually puts it 0.2 to 0.7 eV under the highest, and with nitrogen can put it further. Its conduction edge passes over up to as many empty levels that are spread over fewer than ten atoms.", "run_times": ["r²SCAN and HSE06 on the channel's crystal (8 atoms): 8 s on 16 vCPUs (Intel Xeon).", "melt, quench and vibrations of the glass with PET-MAD, 6 runs (107 atoms): 848 to 1,834 s each on 4 vCPUs (AMD EPYC, Intel Xeon).", "r²SCAN relaxation of the glass in the DFT code, 6 runs (107 atoms): 286 to 743 s each on 16 vCPUs (Intel Xeon).", "levels of the glass in the DFT code, once with HSE06 and twice with dielectric-dependent PBE0, 6 runs (107 atoms): 267 to 460 s each on 16 vCPUs (Intel Xeon).", "melt and quench of the insulator on the channel with PET-MAD, 10 runs (286 atoms): 586 to 2,228 s each on 16 vCPUs (AMD EPYC, Intel Xeon).", "r²SCAN relaxation of the stack in the DFT code, 10 runs (382 atoms): 258 to 573 s each on 16 vCPUs (Intel Xeon)."]}